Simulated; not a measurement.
{"formula": "Ba3O2Cl", "space_group": "C2/m", "property": "electric field gradients and quadrupole couplings", "method": {"name": "r²SCAN+rVV10", "program": "dft", "known_error": "In our tests on 74 crystals, none a known magnet or with a U, 83 quadrupole couplings lay typically 10% from the measured ones, but small ones can be far off, and in four salts with nearly degenerate d orbitals Fe's Mössbauer splittings were mostly 1.6 to 3 times too large."}, "notes": ["The gradients are for atoms at rest. Vzz is the tensor's principal value of largest size. A coupling is the size of eQVzz/h, for the isotope's tabulated quadrupole moment Q (Stone, IAEA, INDC(NDS)-0833, 2021). A site's number counts its element's sites in the structure's order.", "The gradients are those of the magnetic state, whose order, uneven filling of the orbitals or slight distortion can give a site a gradient or an asymmetry that the structure's symmetry forbids. Where it makes a site's atoms differ, the largest is given. An NQR line leaves out the hyperfine field of that order, which would split it.", "The remaining notes are on the crystal's structure and ground state.", "r²SCAN+rVV10 can choose the wrong magnetic order, or give one to a crystal that really has none."], "caution": "Some of these results are doubtful; see the notes after them.", "structure": {"cell": {"a": 22.197, "b": 4.241, "c": 8.198, "beta": 98.49}, "sites": [["Ba", "4i", 0.065, 0, 0.373], ["Ba", "4i", 0.2425, 0, 0.8005], ["Ba", "4i", 0.4122, 0, 0.1748], ["O", "4i", 0.0497, 0, 0.6632], ["O", "4i", 0.3011, 0, 0.0848], ["Cl", "4i", 0.3291, 0, 0.5062]], "relaxed_in": "r²SCAN+rVV10", "starting_structure": "a calculated one from the Alexandria database"}, "values": {"sites": {"Ba1": {"Vzz_1e21_V_per_m2": 19.0, "asymmetry": 0.19, "isotope": "137Ba", "quadrupole_coupling_size_MHz": 108, "highest_NQR_line_MHz": 54.5}, "Ba2": {"Vzz_1e21_V_per_m2": 13.7, "asymmetry": 0.34, "isotope": "137Ba", "quadrupole_coupling_size_MHz": 78.5, "highest_NQR_line_MHz": 40.0}, "Ba3": {"Vzz_1e21_V_per_m2": 11.8, "asymmetry": 0.61, "isotope": "137Ba", "quadrupole_coupling_size_MHz": 67.6, "highest_NQR_line_MHz": 35.8}, "O1": {"Vzz_1e21_V_per_m2": -1.0, "asymmetry": 0.96, "isotope": "17O", "quadrupole_coupling_size_MHz": 0.617, "highest_NQR_line_MHz": 0.164}, "O2": {"Vzz_1e21_V_per_m2": -1.63, "asymmetry": 0.15, "isotope": "17O", "quadrupole_coupling_size_MHz": 1.01, "highest_NQR_line_MHz": 0.301}, "Cl": {"Vzz_1e21_V_per_m2": 0.82, "asymmetry": 0.51, "Vzz_axis": "at 54° to its shortest bond (to Ba)", "isotope": "35Cl", "quadrupole_coupling_size_MHz": 1.62, "highest_NQR_line_MHz": 0.843}}}, "ground_state": {"method": "r²SCAN+rVV10", "program": "dft", "energy_above_hull_meV_per_atom": null, "magnetic_order": "antiferromagnetic"}, "notes_on_the_results": {"notes": ["By Löwdin's projections, Cl's p orbital along the axis of Vzz holds 1.82 electrons, and the two across it 1.83 each on average. These counts move charge from anions to cations, so they compare only between sites with like neighbours, and to about 0.03 electron. In our tests an imbalance of under 0.2 electron followed the gradient poorly.", "Where the asymmetry is near 1, Vzz's sign and axis say little.", "The remaining notes are on the crystal's structure and ground state.", "Each spin is spread over several atoms or lies between them. The spin density's absolute value adds up to 0.61 μB per formula unit, and the moments within atomic spheres, without their signs, to 0.02. The state that counts as parallel spins has a net moment of 0.49 μB per formula unit."]}, "run_times": {"this_property": ["r²SCAN+rVV10 single point with electric field gradients, 2 runs (24 atoms, 120 k-points, spin-polarised): 3.0 to 9.0 min each on 16 vCPUs (Intel Xeon).", "r²SCAN+rVV10 single point, 2 runs (24 atoms, 120 k-points, spin-polarised): 6.2 to 9.2 min each on 16 vCPUs (Intel Xeon).", "Together these used 7.3 vCPU-hours."]}}